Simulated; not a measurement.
{"formula": "Na3PO3S", "space_group": "R3c", "property": "band gap", "method": {"name": "HSE06, without phonons or spin–orbit coupling, but for the values that name the coupling", "program": "dft", "known_error": "In our tests on crystals other than halides to which it gave 4 to 6 eV, HSE06 missed 14 measured band gaps by 0.4 eV on average, nearly always too narrow, and 28 edges of absorption by as much, either way."}, "notes": ["HSE06's band edges were sought on its k-mesh, at points where the ground state's bands lie at or near their edges, and where its own levels pointed to a narrower gap. So a place that symmetry doesn't fix is usually taken from those bands, and is only rough.", "Coordinates of k are in the reciprocal axes of the conventional cell."], "structure": {"cell": {"a": 8.388, "c": 11.722}, "sites": [["Na", "18b", 0.0032, 0.3151, 0], ["P", "6a", 0, 0, 0.2862], ["O", "18b", 0.0037, 0.1765, 0.8254], ["S", "6a", 0, 0, 0.1075]], "relaxed_in": "r²SCAN", "starting_structure": "a calculated one from the Materials Project"}, "values": {"band_gap_eV": 5.46, "gap_type": "indirect, but nearly direct", "valence_top_at": "near k = (0.17, 0.17, 0)", "conduction_bottom_at": "Γ", "least_direct_gap_eV": 5.47, "least_direct_gap_at": "Γ", "band_gap_with_spin_orbit_eV": 5.44}, "ground_state": {"method": "r²SCAN", "program": "dft", "energy_above_hull_meV_per_atom": 0, "band_gap_eV": 4.73, "magnetic_order": "none"}, "notes_on_the_results": {"notes": ["At their nearest, the two edges' k-points lie 0.25 Å⁻¹ apart.", "The gap with spin–orbit coupling is HSE06's, less the 0.02 eV that the coupling takes from the gap in r²SCAN on this structure."]}, "run_times": {"this_property": ["HSE06 single point with band energies (16 atoms, 3×3×3 k-mesh, bands at 4 k-points): 21 s on 16 vCPUs (Intel Xeon).", "r²SCAN+SOC single point with band energies (16 atoms, 50 k-points, with a search for the band edges over many further k-points): 33 s on 16 vCPUs (Intel Xeon).", "Together these used 14 vCPU-minutes.", "Of these, the runs added for a study of the band edges with spin–orbit coupling (methods run: r²SCAN+SOC) used 8.8 vCPU-minutes.", "A calculation may also rest on runs that weren't added for it."]}}